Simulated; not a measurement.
{"formula": "Sr6Au2In", "space_group": "Immm", "property": "orbital make-up of the electronic states", "method": {"name": "r²SCAN, with Löwdin's projections of the states", "program": "our DFT code", "known_error": "In our tests on 61 crystals, our DFT code and VASP agreed within 0.05 eV on a centre and 1 point on a share nine times in ten, but another choice of orbitals often changes a share by 10 to 60% of itself, and typically moves a centre by 0.1 eV, or by 0.3 for an early metal's d and 0.7 for a metal's p."}, "notes": ["Our DFT code projects the states on free atoms' orbitals, made orthogonal by Löwdin's method, and our own script averages over energy, so counts and shares are approximate.", "A shell's centre is the mean energy of the middle 80% of its filled states, over all its element's atoms, and its marks are the means around their 10% and 90% points. Its count includes its share of the bonds, so a formally empty shell has one too.", "Energies are from the Fermi level, and states are counted down to −12 eV, or −17 for In 5s and In 5p. A shell may have gaps between its marks, so its centre is a mean and needn't be a level. Weight in a distant band can pull a mark far out, and the centre too.", "Densities of states are of both spins, and are converged to about 5%, except beside narrow peaks and in dips. Those at the Fermi level are averaged over about 0.1 eV, so beside a steep edge they take in its tail.", "The rest of the states lies in shells that aren't named, such as most elements' outer s, or in no orbital, as between the atoms. Most metals' empty p shells aren't projected on, so their neighbours' counts and shares take in part of that weight.", "The empty d shell of Sr is projected on for the shares, and not for the counts.", "The d shell of Sr is wide enough to take in part of the neighbours' states, so its weight at the Fermi level can be too high.", "These states are calculated without spin–orbit coupling, which would split Au 5d and In 5p."], "values": {"filled_shells": {"Au 5d": {"electrons_per_atom": 9.9, "centre_eV": -4.69, "lower_mark_eV": -5.1, "upper_mark_eV": -4.3}, "In 5s": {"electrons_per_atom": 1.7, "centre_eV": -4.9, "lower_mark_eV": -5.8, "upper_mark_eV": -2.5}, "In 5p": {"electrons_per_atom": 3.6, "centre_eV": -0.84, "lower_mark_eV": -2.1, "upper_mark_eV": -0.1}}, "states_at_the_fermi_level_per_eV_per_atom": 0.75, "mean_states_per_eV_per_atom_in_ranges_from_the_fermi_level": {"−1.5 to 0 eV": 0.59, "−0.3 to 0 eV": 0.97, "0 to 0.3 eV": 0.68, "0 to 1.5 eV": 0.81}, "shares_at_the_fermi_level_percent": {"Sr 4d": 60, "In 5p": 17, "Au 5d": 1, "the rest": 21}, "states_at_the_fermi_level_per_eV_per_atom_of_its_element": {"Sr 4d": 0.67, "Au 5d": 0.041, "In 5s": 0.026, "In 5p": 1.16}}, "structure": {"cell": {"a": 10.337, "b": 11.069, "c": 11.677}, "sites": [["Sr", "8l", 0, 0.3132, 0.2434], ["Sr", "8m", 0.1869, 0, 0.1607], ["Sr", "8n", 0.2848, 0.3243, 0], ["Au", "4g", 0, 0.1793, 0], ["Au", "4i", 0, 0, 0.3737], ["In", "2b", 0, 0.5, 0.5], ["In", "2d", 0.5, 0, 0.5]], "relaxed_in": "r²SCAN", "starting_structure": "a calculated one from the Alexandria database"}, "ground_state": {"method": "r²SCAN", "program": "our DFT code", "energy_above_hull_meV_per_atom": 31, "magnetic_order": "none"}, "notes_on_the_results": {"notes": ["Within 1.5 eV of the Fermi level the density of states, per eV and atom and averaged over about 0.1 eV, is highest (1.19) at +0.80 eV. It stays above half of that from −0.47 to +1.18 eV. Within 1.5 eV of the Fermi level it is lowest (0.27) at −1.45 eV."]}, "run_times": {"this_property": ["Our DFT code, r²SCAN single point with density of states, 2 runs (18 atoms, 5×5×5 k-mesh, 9×9×9 k-mesh for the density of states): 2.0 to 2.5 min each on 16 vCPUs.", "Of these, the runs added for the analysis of the shells (methods run: r²SCAN) used 41 vCPU-minutes.", "Of these, the runs added for the analysis of the Fermi level (methods run: r²SCAN) used 31 vCPU-minutes.", "A calculation may also rest on runs that weren't added for it."]}}